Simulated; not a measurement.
{"formula": "Y2NiIr", "space_group": "P2_1/m", "property": "Bader charges", "method": {"name": "r²SCAN, with Bader's analysis of the density", "program": "our DFT code", "known_error": "In our tests on over 100 crystals, our DFT code's and VASP's mean charges of an element differed by 0.01 e in the median, and by about 0.3 e at most, in perchlorates, where our DFT code's match a calculation with all the electrons."}, "notes": ["A Bader charge is not an oxidation state: in a salt it's usually smaller, and in an alloy it also counts how the atoms share the space.", "Our own script averages the atoms' charges, and gives any maximum of the density on a bond between two like atoms of a non-metal or metalloid to those atoms.", "Electrons between the atoms, as in an electride, count as an atom's unless the density has a maximum there.", "The values leave out spin–orbit coupling."], "caution": "The crystal's structure or ground state is in some doubt; see the notes after the results.", "values": {"mean_charges_e": {"Y": 1.61, "Ni": -1.11, "Ir": -2.11}, "mean_basin_volumes_Å3": {"Y": 15.9, "Ni": 21.5, "Ir": 29.9}}, "structure": {"cell": {"a": 5.628, "b": 4.047, "c": 7.805, "beta": 110.33}, "sites": [["Y", "2e", 0.2123, 0.25, 0.4316], ["Y", "2e", 0.215, 0.25, 0.9252], ["Ni", "2e", 0.6466, 0.25, 0.7887], ["Ir", "2e", 0.642, 0.25, 0.284]], "relaxed_in": "r²SCAN", "starting_structure": "a calculated one from the Open Quantum Materials Database"}, "ground_state": {"method": "r²SCAN", "program": "our DFT code", "energy_above_hull_meV_per_atom": 6, "magnetic_order": "none"}, "notes_on_the_results": {"notes": ["The remaining notes are on the crystal's structure and ground state.", "Learned potentials relaxed some other structures of this formula and put them higher, and DFT didn't calculate them, so one may still be lower."]}, "run_times": {"this_property": ["Our DFT code, r²SCAN single point with Bader charges (8 atoms, 560 k-points): 14 s on 16 vCPUs (AMD EPYC)."]}}